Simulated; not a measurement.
{"material": "amorphous Zn₃₉Sn₃₄Ga₂₇ oxide", "family": "amorphous oxide semiconductors", "design": {"base": "Zn", "second": "Ga", "second_percent": 27, "third": "Sn", "third_percent": 34, "fourth": null, "fourth_percent": 0}, "nominal_atomic_percent": {"Ga": 10.91, "O": 59.6, "Sn": 13.74, "Zn": 15.76}, "method": "One cell of this glass, which learned potentials quenched from the melt and DFT then relaxed. One cell's values scatter about the glass's. Springs kept the hot anions from pairing. So fast a quench leaves more disorder than a real glass has, and the composition may really crystallise or unmix. VASP then calculated the cells in r²SCAN+rVV10 at one k-point, without spin. A cell counts as relaxed if no force is over 0.15 eV/Å. A learned potential proposes how the ions follow a strain or a field, and directions in which it slides are pinned. That can leave one cell's modulus a fifth too high. The moduli are Voigt's averages, an upper bound. Neighbours are counted within 1.32 times the cation's usual distance to its three nearest anions, and their means are over the cations. The mean bond length averages each kind of bond's median. The formation energy is from the elements' crystals and molecules, whose runs had their own cutoff and k-meshes, with no correction. The electrons' responses are plain r²SCAN's. ε∞ is from our DFT code, by perturbation theory on a 3×3×3 mesh, with the cells as VASP had relaxed them. The ions' part of κ is VASP's, with Born charges from a finite field at one k-point. The spectrum is VASP's, of independent electrons on a 3×3×3 mesh, with the empty bands raised by HSE06's shift. Tauc's line is fitted where α is 30,000 to 200,000 per cm, and no gap is given where it ends well below the cells' lowest transitions. The index is at 633 nm, from our DFT code's ε∞, with that spectrum's dispersion.", "check_against_measurements": {"summary": "Against measurements on dense films and bulk glasses of oxides and oxynitrides, this method's mean error, and its root-mean-square error in a change, were: density 1% low and 5% (45 cases); Young's modulus 18% low and 21% (29 cases); index 1% high and 3% (34 cases); dielectric constant κ 3% low and 37% (76 cases); Tauc gap 13% low and 23% (31 cases, and 1 with no value). Over amorphous materials of all sorts, they were 1% high and 2% for 50 bond lengths, and 1% high and 13% for 53 coordination numbers. No formation energy or thermal conductivity was compared. Those cases had ε∞ from VASP's finite field at one k-point, so the index and κ with our DFT code's ε∞ haven't been compared with measurements.", "properties": {"density": {"bar": "met", "least_change_taken_as_resolved": "12%"}, "Young's modulus": {"bar": "missed, with an error in a change of 21% (23% among films), against a bar of 11% and 64% for predicting no change", "least_change_taken_as_resolved": "26%"}, "refractive index": {"bar": "missed, with an error in a change of 4.1% among films, against a bar of 3.5% and 19% for predicting no change", "least_change_taken_as_resolved": "7%"}, "dielectric constant κ": {"bar": "missed, with an error in a change of 37% (45% among films), against a bar of 15% and 90% for predicting no change", "least_change_taken_as_resolved": "57%"}, "mean bond length": {"bar": "missed, with an error in a change of 2.7% among films, against a bar of 2% and 22% for predicting no change", "least_change_taken_as_resolved": "4%"}, "mean coordination number": {"bar": "missed, with an error in a change of 13% (15% among films), against a bar of 10% and 69% for predicting no change", "least_change_taken_as_resolved": "17%"}}}, "atoms_in_the_cell": {"Ga": 10, "O": 59, "Sn": 14, "Zn": 16}, "density_g_per_cm3": 6.171, "youngs_modulus_gpa": 138.743, "mean_coordination": 5.175, "mean_bond_length_angstrom": 2.012, "formation_energy_ev_per_atom": -1.789, "static_dielectric_constant": 13.936, "refractive_index": 2.084, "bulk_modulus_gpa": 126.497, "shear_modulus_gpa": 52.666, "electronic_dielectric_constant": 4.16, "hse06_gap_between_levels_at_gamma_ev": 2.516, "failures": [], "structure_from_the_learned_potential": {"cubic_cell_side_angstrom": 10.555, "positions_angstrom": {"Ga": [[6.766, 9.643, 6.922], [7.732, 0.84, 9.489], [6.02, 3.333, 10.0], [7.163, 6.417, 9.744], [3.626, 8.398, 3.393], [9.966, 6.478, 0.153], [3.175, 2.443, 5.102], [8.911, 6.841, 7.154], [10.551, 8.788, 2.722], [0.901, 7.947, 5.375]], "O": [[7.181, 9.552, 5.076], [10.048, 4.42, 4.064], [5.451, 1.449, 9.458], [1.823, 2.984, 1.112], [2.361, 7.299, 4.4], [7.546, 7.276, 2.732], [10.415, 9.447, 5.798], [2.951, 8.499, 1.738], [9.808, 3.244, 9.503], [6.871, 1.343, 2.814], [4.1, 2.898, 6.885], [4.22, 3.814, 9.385], [0.25, 8.663, 8.773], [8.039, 6.379, 5.63], [3.18, 0.035, 8.536], [1.206, 9.968, 3.473], [3.686, 0.595, 1.034], [1.158, 0.166, 0.611], [6.998, 3.164, 5.253], [6.88, 10.152, 0.038], [8.715, 5.886, 8.732], [4.166, 9.528, 4.691], [5.223, 8.867, 7.601], [2.738, 5.734, 7.614], [10.539, 1.171, 6.931], [1.736, 2.381, 8.98], [8.507, 7.613, 10.554], [5.974, 7.471, 0.425], [9.592, 0.394, 9.593], [5.475, 0.529, 6.295], [8.3, 8.565, 7.501], [2.287, 4.175, 5.144], [4.531, 1.801, 4.001], [10.065, 7.563, 3.996], [6.896, 4.917, 0.297], [4.767, 6.94, 3.382], [5.735, 9.678, 2.383], [5.283, 2.894, 1.183], [9.085, 9.732, 1.955], [9.77, 3.898, 6.699], [5.766, 6.301, 8.509], [7.798, 0.515, 7.679], [4.89, 5.399, 5.749], [1.621, 2.109, 3.706], [2.485, 0.868, 5.889], [1.91, 5.423, 2.51], [4.434, 4.381, 3.025], [7.05, 4.821, 3.11], [7.517, 2.233, 0.084], [0.428, 7.819, 1.185], [6.62, 3.637, 8.155], [9.902, 2.386, 1.669], [2.97, 7.97, 9.734], [0.234, 6.674, 6.688], [1.058, 6.11, 9.935], [2.231, 8.509, 6.757], [9.745, 5.13, 1.407], [9.451, 1.362, 4.371], [4.019, 5.697, 0.729]], "Sn": [[9.751, 10.039, 7.656], [5.73, 5.871, 1.925], [3.651, 1.96, 8.683], [2.338, 6.771, 0.938], [7.332, 8.71, 1.38], [1.674, 7.253, 8.277], [5.636, 0.905, 1.074], [3.441, 5.575, 4.264], [3.689, 9.893, 6.688], [0.702, 3.752, 2.61], [4.536, 4.919, 7.672], [0.622, 0.661, 5.025], [5.767, 0.165, 4.199], [0.444, 1.925, 10.491]], "Zn": [[8.649, 3.707, 0.638], [2.223, 0.794, 2.287], [3.566, 3.817, 1.204], [5.976, 3.108, 3.336], [8.796, 1.041, 2.61], [0.377, 2.858, 7.773], [6.693, 5.116, 5.124], [8.9, 3.017, 5.139], [0.556, 4.918, 5.724], [10.363, 9.382, 0.023], [8.103, 7.996, 4.515], [8.869, 5.764, 3.121], [8.498, 4.005, 8.183], [6.185, 2.288, 6.764], [2.856, 9.825, 10.449], [4.842, 7.853, 9.236]]}}, "structure_relaxed_by_dft": {"cubic_cell_side_angstrom": 10.538, "positions_angstrom": {"Ga": [[6.752, 9.624, 6.912], [7.702, 0.854, 9.463], [6.007, 3.344, 9.989], [7.152, 6.428, 9.729], [3.627, 8.405, 3.37], [9.94, 6.447, 0.111], [3.175, 2.441, 5.092], [8.908, 6.83, 7.156], [0.013, 8.764, 2.705], [0.897, 7.933, 5.357]], "O": [[7.175, 9.537, 5.062], [10.031, 4.411, 4.062], [5.453, 1.45, 9.43], [1.821, 2.963, 1.115], [2.358, 7.291, 4.377], [7.52, 7.264, 2.723], [10.384, 9.43, 5.789], [2.943, 8.49, 1.711], [9.794, 3.239, 9.5], [6.863, 1.335, 2.809], [4.089, 2.894, 6.877], [4.207, 3.816, 9.374], [0.248, 8.644, 8.757], [8.028, 6.365, 5.633], [3.177, 0.028, 8.531], [1.224, 9.939, 3.477], [3.674, 0.609, 1.014], [1.137, 0.15, 0.624], [6.982, 3.14, 5.245], [6.862, 10.147, 0.045], [8.737, 5.881, 8.756], [4.16, 9.515, 4.69], [5.208, 8.842, 7.587], [2.743, 5.727, 7.575], [10.537, 1.171, 6.927], [1.734, 2.367, 8.977], [8.5, 7.641, 10.538], [5.958, 7.472, 0.419], [9.564, 0.395, 9.577], [5.459, 0.531, 6.287], [8.278, 8.554, 7.509], [2.286, 4.174, 5.14], [4.514, 1.787, 3.969], [10.04, 7.534, 3.982], [6.887, 4.921, 0.301], [4.765, 6.938, 3.371], [5.706, 9.657, 2.387], [5.267, 2.896, 1.187], [9.071, 9.708, 1.949], [9.749, 3.896, 6.691], [5.765, 6.295, 8.484], [7.781, 0.537, 7.645], [4.893, 5.396, 5.737], [1.608, 2.112, 3.713], [2.482, 0.862, 5.885], [1.91, 5.409, 2.493], [4.429, 4.373, 3.031], [7.054, 4.808, 3.104], [7.5, 2.24, 0.092], [0.429, 7.781, 1.174], [6.611, 3.645, 8.14], [9.884, 2.381, 1.672], [2.961, 7.95, 9.706], [0.237, 6.661, 6.683], [1.065, 6.082, 9.895], [2.227, 8.491, 6.737], [9.732, 5.124, 1.406], [9.43, 1.348, 4.374], [4.024, 5.692, 0.73]], "Sn": [[9.737, 10.028, 7.649], [5.73, 5.862, 1.93], [3.645, 1.955, 8.669], [2.33, 6.753, 0.922], [7.308, 8.706, 1.381], [1.674, 7.236, 8.253], [5.622, 0.913, 1.075], [3.444, 5.577, 4.263], [3.677, 9.874, 6.681], [0.698, 3.748, 2.606], [4.537, 4.909, 7.653], [0.623, 0.656, 5.018], [5.758, 0.168, 4.199], [0.436, 1.907, 10.479]], "Zn": [[8.624, 3.705, 0.662], [2.224, 0.81, 2.283], [3.549, 3.812, 1.193], [5.972, 3.102, 3.335], [8.788, 1.032, 2.608], [0.377, 2.861, 7.768], [6.696, 5.097, 5.114], [8.887, 3.015, 5.124], [0.559, 4.913, 5.718], [10.299, 9.349, 0.028], [8.087, 7.977, 4.507], [8.873, 5.771, 3.119], [8.491, 3.997, 8.181], [6.208, 2.267, 6.775], [2.831, 9.796, 10.443], [4.835, 7.847, 9.228]]}}, "run_times": ["r²SCAN response to a field in our DFT code, 4 runs (99 to 104 atoms): 24 to 38 s each on one H100."]}